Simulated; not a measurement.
{"formula": "CaTeF6", "space_group": "C2/m", "property": "spin–orbit splittings at the band edges", "method": {"name": "r²SCAN with spin–orbit coupling", "program": "dft", "known_error": "In our tests on 11 semiconductors with no atom heavier than tellurium, r²SCAN's split-off energies were typically 5% under the measured ones (in Carrier and Wei, arXiv:cond-mat/0403409), while its gaps are usually too narrow, and its spin splittings have had only one test against measurement (Sakano et al., arXiv:1205.3005)."}, "notes": ["The bands, and so the gap, were made self-consistent with spin–orbit coupling, with no atom moved.", "The crystal has an inversion, which with time reversal keeps every level twofold, so no band's spins are split.", "Coordinates of k are in the reciprocal axes of the conventional cell.", "The remaining notes are on the crystal's structure and ground state.", "The gap of a halide in r²SCAN is typically 25 to 35% too narrow, by our tests.", "With spin–orbit coupling a gap in r²SCAN is usually too narrow, so it needn't be nearer the real one than the gap without."], "caution": "The crystal's structure or ground state is in some doubt; see the notes after the results.", "structure": {"cell": {"a": 10.388, "b": 6.126, "c": 5.994, "beta": 125.23}, "sites": [["Ca", "2a", 0, 0, 0], ["Te", "2d", 0, 0.5, 0.5], ["F", "4i", 0.2607, 0, 0.3346], ["F", "8j", 0.0369, 0.2603, 0.7763]], "relaxed_in": "r²SCAN", "starting_structure": "a calculated one from the Alexandria database"}, "values": {"r²SCAN_gap_without_the_coupling_eV": 4.86, "r²SCAN_gap_with_the_coupling_eV": 4.51, "valence_top_at": "zone-boundary point k = (0.5, 0.5, 0)", "conduction_bottom_at": "zone-boundary point k = (0, 0, 0.5)", "valence_spin_splitting_meV": 0, "valence_spin_splitting_coefficient_α_eV_Å": 0, "conduction_spin_splitting_meV": 0, "conduction_spin_splitting_coefficient_α_eV_Å": 0}, "ground_state": {"method": "r²SCAN", "program": "dft", "energy_above_hull_meV_per_atom": 104, "magnetic_order": "none"}, "notes_on_the_results": {"notes": ["Without the coupling, the conduction edge at the zone-boundary point k = (0, 0, 0.5) has three levels within 394 meV. With it, the second pair of levels there lies 747 meV higher than the first, and the third 998 meV higher. The closest fit to one threefold level has a split-off energy of 805 meV. That doesn't count as a value, since levels so far apart may be unrelated, and fit by chance.", "Without the coupling, the valence edge isn't a threefold level that lies clear of the other bands, so it gets no split-off energy.", "The remaining notes are on the crystal's structure and ground state.", "The crystal's relaxation moved far from the starting structure."]}, "run_times": {"this_property": ["r²SCAN+SOC single point with band energies (8 atoms, 4×4×4 k-mesh, with a search for the band edges over many further k-points): 12 s on 16 vCPUs (AMD EPYC)."]}}